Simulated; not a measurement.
{"formula": "CaNiRh2C", "space_group": "P4/mmm", "property": "optical response and colour of a metal", "method": {"name": "r²SCAN", "program": "dft", "known_error": "In our tests on 21 metals, its reflectance near 633 nm missed the measured one by 4 percentage points in the median, but by 19 to 28 in copper, TiN and AuAl₂, and in an earlier test by 38 in VN."}, "notes": ["The spectrum is that of independent particles, without local fields or spin–orbit coupling. The free electrons' damping isn't calculated, but taken as 0.1 eV. The transitions between bands are smeared by 0.1 eV, and their lifetimes, which would smooth peaks and dips, are left out.", "A reflectance is a flat surface's at normal incidence, and the colour is that of its mirror reflection in daylight. They and ε are means over polarisations. The film is free-standing and has that mean ε, and the sunlight is AM1.5G. The sphere is far smaller than the wavelength, and a value for a range is a mean over photon energy. The dip is the lowest clear local minimum from 390 to 750 nm, and its place is only rough.", "The lowest plasmon is taken as the first energy at which ε₁ rises through zero with an ε₂ under 2, or under 5 if that zero is sharp. The strongest peak of energy loss can lie far higher. Over 8 eV ε₁ often grazes zero, so the plasmon can be many eV wide, and another zero could have counted. Its energy hasn't been tested against measurement."], "values": {"unscreened_plasma_energy_of_free_electrons_eV": 2.75, "least_unscreened_plasma_energy_over_polarisations_eV": 2.27, "polarisation_of_plasmon_and_onset": "across c", "lowest_plasmon_eV": 12.51, "interband_onset_eV": null, "reflectance_percent": {"450 nm": 49, "550 nm": 57, "633 nm": 63, "650 nm": 63}, "permittivity_at_633_nm": {"ε1": -6.5, "ε2": 25}, "dip_in_reflectance": {"wavelength_nm": 390, "reflectance_percent": 43}, "interband_ε2": {"0.5 eV": 21, "0.75 eV": 29, "1 eV": 33, "1.25 eV": 45, "1.5 eV": 35, "2 eV": 24, "3 eV": 11, "5 eV": 4.0}, "plasmonic_quality_−ε1/ε2_at_633_nm": 0.26, "colour_CIELAB": {"L*": 81, "a*": 2, "b*": 9, "C*": 9}, "sunlight_absorbed_by_an_opaque_piece_percent": 42, "daylight_through_a_10_nm_film_percent": 25, "width_of_hyperbolic_range_eV": 0.0, "absorption_of_a_small_sphere_in_water_um2_per_um3": {"400 to 700 nm": 18, "700 to 1350 nm": 3.4}, "mean_interband_ε2_from_800_to_2500_nm": 34}, "structure": {"cell": {"a": 4.133, "c": 3.914}, "sites": [["Ca", "1a", 0, 0, 0], ["Ni", "1c", 0.5, 0.5, 0], ["Rh", "2e", 0, 0.5, 0.5], ["C", "1d", 0.5, 0.5, 0.5]], "relaxed_in": "r²SCAN", "starting_structure": "a calculated one from the Alexandria database"}, "ground_state": {"method": "r²SCAN", "program": "dft", "energy_above_hull_meV_per_atom": 40, "magnetic_order": "none"}, "notes_on_the_results": {"notes": ["The free electrons' plasma energy is 2.75 eV (3.0 across c and 2.3 along c). The plasmon is given for light polarised across c, where the crystal conducts best. That polarisation's ε₁ first rises through zero at 0.48 eV, but with an ε₂ of 34 that is too damped to count as a plasmon. The lowest zero that is sharp, or has little loss, is the plasmon at 12.51 eV.", "Up to 8 eV, the mean ε₂ of the transitions between bands has local peaks of 45 at 1.3 eV and 6.8 at 5.9 eV. For light polarised across c, the ε₂ of the transitions between bands is already over 1 at 0.3 eV, the lowest energy that is looked at, so no onset is given. A clear window, in which it stays under 1 just above the plasmon, is looked for only where the plasmon lies under 5 eV.", "Between 0.5 and 5 eV, a small sphere of it in water absorbs with its most prominent peak at 4.76 eV, where its cross-section for each volume is 83 μm² per μm³ and ε is −1.5 + 4.3i for the polarisation that absorbs most. The sphere's plasmon needs ε₁ near −3.5 and a small ε₂.", "From 4.32 eV to 4.95 eV, ε₁ is negative for one polarisation and positive for another, and that is the widest of several such stretches. But to count as hyperbolic it has to be larger in size than ε₂ in both, and no such range is 0.05 eV wide. Within that stretch it comes nearest at 4.60 eV, where ε is −2.3 + 5.8i across c and 1.3 + 4.7i along c."]}, "run_times": {"this_property": ["r²SCAN single point with independent-particle optics (5 atoms, 864 k-points, 76 bands, k·p interpolation between the k-points): 42 s on 4 vCPUs (AMD EPYC)."]}}